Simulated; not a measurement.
{"formula": "Ba2NiZnN", "space_group": "P4/mmm", "property": "magnetic ground state among collinear orders", "method": {"name": "r²SCAN", "program": "dft", "known_error": "On metals of V to Ni other than oxides and halides in our tests, it told rightly whether a magnet has a net moment or is an antiferromagnet in 82 of 96, made strong magnets' net moments 14% too large on average, and gave moments to 13 of 22 that have no magnetic order. Its competing phases and elements may have used any of our builds. Put on one zero, their energies agreed within 0.13 meV per atom in nine of ten, but about one magnetic run in fifty ended in another state."}, "notes": ["The moments are spins alone, and a site's is that within a sphere whose radius is about 0.4 of its atom's shortest bond.", "A label such as N1 counts that element's sites, in the structure's order.", "Plain r²SCAN's moments in the antiferromagnetic metals that we tested were about right where the measured ones are large, but 1 to 2 μB too high where those are about 2 μB or less. Plain r²SCAN also gives moments, small or large, to many metals that have no magnetic order."], "caution": "Some of these results are doubtful; see the notes after them.", "structure": {"cell": {"a": 5.811, "c": 7.133}, "sites": [["Ba", "2e", 0, 0.5, 0.5], ["Ba", "2f", 0, 0.5, 0], ["Ni", "2g", 0, 0, 0.2497], ["Zn", "2h", 0.5, 0.5, 0.2269], ["N", "1a", 0, 0, 0], ["N", "1b", 0, 0, 0.5]], "relaxed_in": "r²SCAN", "starting_structure": "a calculated one from the Alexandria database"}, "values": {"magnetic_order": "antiferromagnetic", "kind_of_order_is_decided_in_this_method": true, "net_moment_μB_per_formula_unit": 0.0, "site_moments_μB": {"Ni": [0.41, -0.41], "N1": [0.22, -0.22]}, "list_of_orders": [{"order": "the ground state's order (spins opposed in half of the Ni–Ni pairs at 3.56 Å and all at 5.81 Å)", "energy_meV_per_magnetic_atom": -13.5}, {"order": "parallel spins (no moment on Ni)", "energy_meV_per_magnetic_atom": 0}, {"order": "spins opposed in none of the Ni–Ni pairs at 3.56 Å and half at 5.81 Å (0.2 μB on Ni)", "energy_meV_per_magnetic_atom": 1.8}, {"order": "no moments", "energy_meV_per_magnetic_atom": 6.5}]}, "ground_state": {"method": "r²SCAN", "program": "dft", "energy_above_hull_meV_per_atom": 112}, "notes_on_the_results": {"notes": ["By their coarse meshes of k-points, the list's energies can be several meV off.", "The crystal's relaxation began in space group P4/mmm with 5 atoms in the primitive cell, and didn't keep that symmetry.", "Spins are opposed in half of the Ni–Ni pairs at 3.57 Å. The spins form (111) layers 1.8 Å apart, two up and two down. The pairs that N bridges at over 140° are Ni–N–Ni at 3.57 Å (180°), half opposed. Only some starts reach its moments, and DFT often gives such a metal moments that the real one lacks, so this one's may not be real.", "This is the lowest state found from nine collinear starts. The list's distances and energies, per Ni, are from rougher runs with fewer k-points, on the structure relaxed from parallel spins. With the two compared states relaxed and with the full k-points, this state lies 15.4 meV per Ni below the state without moments. The list leaves out further states, from +11.8 up."]}}